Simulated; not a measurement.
{"formula": "Zr5RuCu4", "space_group": "P4/mmm", "property": "orbital make-up of the electronic states", "method": {"name": "r²SCAN, with Löwdin's projections of the states", "program": "our DFT code", "known_error": "In our tests on 61 crystals, our DFT code and VASP agreed within 0.05 eV on a centre and 1 point on a share nine times in ten, but another choice of orbitals often changes a share by 10 to 60% of itself, and typically moves a centre by 0.1 eV, or by 0.3 for an early metal's d and 0.7 for a metal's p."}, "notes": ["Our DFT code projects the states on free atoms' orbitals, made orthogonal by Löwdin's method, and our own script averages over energy, so counts and shares are approximate.", "A shell's centre is the mean energy of the middle 80% of its filled states, over all its element's atoms, and its marks are the means around their 10% and 90% points. Its count includes its share of the bonds, so a formally empty shell has one too.", "Energies are from the Fermi level, and states are counted down to −12 eV, or −17 for Zr 4d. A shell may have gaps between its marks, so its centre is a mean and needn't be a level. Weight in a distant band can pull a mark far out, and the centre too.", "Densities of states are of both spins, and are converged to about 5%, except beside narrow peaks and in dips. Those at the Fermi level are averaged over about 0.1 eV, so beside a steep edge they take in its tail.", "The rest of the states lies in shells that aren't named, such as most elements' outer s, or in no orbital, as between the atoms. Most metals' empty p shells aren't projected on, so their neighbours' counts and shares take in part of that weight.", "The remaining notes are on the crystal's structure and ground state.", "r²SCAN can give a metal moments that are too large, or that the real one lacks, and can choose the wrong order."], "caution": "The crystal's structure or ground state is in some doubt; see the notes after the results.", "structure": {"cell": {"a": 3.262, "c": 16.297}, "sites": [["Zr", "1a", 0, 0, 0], ["Zr", "2g", 0, 0, 0.2008], ["Zr", "2g", 0, 0, 0.4002], ["Ru", "1d", 0.5, 0.5, 0.5], ["Cu", "2h", 0.5, 0.5, 0.0984], ["Cu", "2h", 0.5, 0.5, 0.3026]], "relaxed_in": "r²SCAN", "starting_structure": "a calculated one from the Alexandria database"}, "values": {"filled_shells": {"Zr 4d": {"electrons_per_atom": 3.2, "centre_eV": -2.17, "lower_mark_eV": -4.4, "upper_mark_eV": -0.3}, "Ru 4d": {"electrons_per_atom": 7.4, "centre_eV": -2.79, "lower_mark_eV": -4.2, "upper_mark_eV": -1.6}, "Cu 3d": {"electrons_per_atom": 9.6, "centre_eV": -3.37, "lower_mark_eV": -4.0, "upper_mark_eV": -2.5}}, "states_at_the_fermi_level_per_eV_per_atom": 0.58, "mean_states_per_eV_per_atom_in_ranges_from_the_fermi_level": {"−1.5 to 0 eV": 0.71, "−0.3 to 0 eV": 0.71, "0 to 0.3 eV": 0.6, "0 to 1.5 eV": 0.8}, "shares_at_the_fermi_level_percent": {"Zr 4d": 66, "Cu 3d": 8, "Ru 4d": 6, "the rest": 20}, "states_at_the_fermi_level_per_eV_per_atom_of_its_element": {"Zr 4d": 0.76, "Ru 4d": 0.33, "Cu 3d": 0.12}}, "ground_state": {"method": "r²SCAN", "program": "our DFT code", "energy_above_hull_meV_per_atom": 46, "magnetic_order": "ferromagnetic", "kind_of_order_is_decided_in_this_method": false}, "notes_on_the_results": {"notes": ["Within 1.5 eV of the Fermi level the density of states, per eV and atom and averaged over about 0.1 eV, is highest (1.09) at +0.50 eV. Within 1.5 eV of the Fermi level it is lowest (0.49) at −1.40 eV.", "The remaining notes are on the crystal's structure and ground state.", "The magnetic order is undecided, since the lowest states are too close to rank with confidence."]}, "run_times": {"this_property": ["Our DFT code, r²SCAN single point with density of states (10 atoms, 363 k-points, 1,600-point k-mesh for the density of states, spin-polarised): 46 s on 16 vCPUs (AMD EPYC)."]}}